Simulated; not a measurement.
{"formula": "BaSO4", "space_group": "Pnma", "property": "relaxed structure and ground state", "method": {"name": "PBE0", "program": "dft", "in_general": "The crystal is relaxed with density functional theory in a plane-wave PAW code, using PBE0, a hybrid functional with a quarter of exact exchange, with spin. DFT starts from a learned potential's guess (PET-MAD or PET-OMat) where that lies near the starting structure, and from the starting structure too where the guess goes far. A few collinear magnetic orders are tried wherever a moment survives, and the relaxation keeps the starting symmetry unless such an order lowers it. All this is at 0 K, for perfectly ordered crystals, without zero-point energy, spin–orbit coupling, a Hubbard U or long-range dispersion forces. Here r²SCAN relaxes each crystal first and searches its magnetic orders. PBE0 then relaxes it again on a coarser k-mesh, and its energy is corrected to the usual mesh by the change that r²SCAN shows between the two. In HSE06, where we tested it, that leaves an error of about 2 meV per atom in an insulator, and up to 20 in a metal. Where both functionals give a crystal no moments and a gap of over 0.15 eV, and r²SCAN shows that the coarser mesh displaces its structure, that is corrected in the same way."}, "structure": {"cell": {"a": 8.904, "b": 5.505, "c": 7.194}, "sites": [["Ba", "4c", 0.1855, 0.25, 0.1567], ["S", "4c", 0.0621, 0.25, 0.6896], ["O", "4c", 0.1819, 0.25, 0.5487], ["O", "4c", 0.4122, 0.25, 0.893], ["O", "8d", 0.0799, 0.0319, 0.8094]], "relaxed_in": "PBE0", "starting_structure": "a measured one from the Crystallography Open Database", "before_relaxation": {"space_group": "Pnma", "cell": {"a": 8.881, "b": 5.454, "c": 7.157}, "sites": [["Ba", "4c", 0.1845, 0.25, 0.1584], ["S", "4c", 0.0625, 0.25, 0.691], ["O", "4c", 0.1824, 0.25, 0.5501], ["O", "4c", 0.412, 0.25, 0.8927], ["O", "8d", 0.0806, 0.0301, 0.8111]]}}, "values": {"volume_Å3_per_atom": 14.69, "density_g_per_cm3": 4.4, "formation_energy_eV_per_atom": -2.363, "band_gap_eV": 8.83, "least_direct_gap_eV": 8.9, "magnetic_order": "none"}, "measured": ["Measured at 293 K: a = 8.881 Å, b = 5.454 Å and c = 7.157 Å (Paulsen et al., Zeitschrift für Kristallographie - New Crystal Structures, 2023; COD 8107510). The relaxed volume is 1.7% larger. In the measured cell, the relaxed fractional coordinates put every atom within 0.02 Å of its measured place."], "notes_on_the_results": {"notes": ["Relaxed BaSO₄: space group Pnma, 24 atoms in the primitive cell, 14.69 Å³ per atom, 4.40 g/cm³", "Neighbours: Ba has 12 O at 2.77 to 3.35 Å. S has 4 O (1 at 1.46, 1 at 1.47 and 2 at 1.49 Å). O1 has 1 S at 1.47 Å and 3 Ba (1 at 2.82 and 2 at 3.09 Å). O2 has 1 S at 1.46 Å and 3 Ba (1 at 2.77 and 2 at 3.35 Å). O3 has 1 S at 1.49 Å and 3 Ba (1 at 2.82, 1 at 2.84 and 1 at 2.93 Å). The shortest Ba–S distance is 3.54 Å.", "Formation energy: −2.363 eV per atom, from bcc Ba (space group Im-3m), orthorhombic S₈ (space group Fddd) and O₂ molecules.", "Magnetism: no moments.", "r²SCAN had relaxed the crystal to 14.52 Å³ per atom.", "Band gap (PBE0): 8.83 eV, indirect, from a point near k = (0, 0, 0.33) to Γ. At their nearest, the two edges' k-points lie 0.29 Å⁻¹ apart. The least direct gap is 8.90 eV, at Γ. On this structure r²SCAN's gap is 6.98 eV, and its least direct gap is 7.05 eV. Here k is in the reciprocal axes of the conventional cell."]}, "run_times": {"this_calculation": ["The learned potential PET-MAD, first guess at the structure, which DFT may not use (24 atoms): 11 s on 4 vCPUs (Intel Xeon).", "r²SCAN single point, 3 runs (24 atoms): from 6 s (12 k-points) to 34 s (120 k-points) on 4 vCPUs, summing to 73 s.", "r²SCAN single point (24 atoms, 120 k-points): 5 s on 16 vCPUs (AMD EPYC).", "r²SCAN relaxation (24 atoms, 36 k-points, 7 steps): 65 s on 4 vCPUs (Intel Xeon 6975P-C).", "PBE0 relaxation (24 atoms, 12 k-points, 7 steps): 6.0 min on 16 vCPUs (AMD EPYC).", "r²SCAN single point with band energies, 2 runs (24 atoms, 36 k-points): 7 s (bands at 56 k-points) and 7 s (bands at 20 k-points) on 16 vCPUs (AMD EPYC).", "PBE0 single point with band energies (24 atoms, 16 k-points, bands at 2 k-points): 61 s on 16 vCPUs (AMD EPYC).", "Together these used 2.1 vCPU-hours."]}}